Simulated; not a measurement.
{"film": "amorphous In–Ga–Zn oxide (In:Ga:Zn = 1:3:2)", "defect": "one added O", "series": "Added O atoms in amorphous In–Ga–Zn oxide (In:Ga:Zn = 1:3:2), from site to site", "method": "Plane-wave PAW DFT in our DFT code, at the one k-point (¼, ¼, ¼) and at the film's own fixed lattice. r²SCAN found the structures, with the middle of a smooth cutoff at 330 eV in the searches and then at 540 eV. HSE06, DD-PBE0 and HISS are single points at those structures, at 510 eV. DD-PBE0 has 1/ε∞ = 0.294 of exact exchange, by the film's calculated ε∞, and HISS is a double range-separated hybrid. An even number of electrons was relaxed without spin, and then tested for a lower magnetic state in r²SCAN, but in the hybrids only at a peroxide's saddles with a narrow gap. \"HSE06, relaxed\" is no single point, but has each structure converged again in HSE06. At each charge DFT relaxed starting structures about the site. Where a first round of those gave a form of the wanted sort, with an even number of electrons, a learned potential proposed more. The lowest form of that sort was taken, which needn't be the lowest in the cell. Where hops were searched, it then settled, step by step, into any lower minimum that it reaches with its charge kept, either over less than 0.2 eV or, if that minimum is no hop away, by a way no higher than its lowest hop. The film wasn't annealed about it. At −2 the added O is an oxide ion like the rest, and is taken to be the one that is left over when all O are matched to the perfect film's sites by the least movement. At 0 two O are bonded, as a peroxide. The first starts lay within about 3.5 Å of the chosen O, and were followed wherever they relaxed to. The charge −1, which has one hole within 4.2 Å of the added O, was searched from their forms. A single hole counts as trapped if two atoms have at least 0.45 of its spin in r²SCAN, by Hirshfeld's moments. r²SCAN tends to spread a hole, and to distort the film too little about it. It may find none where a hybrid would, and the hybrids' single points may bind one too weakly. That, or a missed form, would make the correlation energy U too low. So a hole was also relaxed in HSE06 directly, with the metals pushed back from one O near the defect, and the spin set there. It began from r²SCAN's lowest minimum, or from the form with no hole, and r²SCAN's starts may include its result. In \"HSE06, relaxed\", levels and comparisons between sites take the lower of the two forms, unless that hole went over 4.2 Å away. Where it's over 0.1 eV the lower, those comparisons leave out the other methods' values that involve this charge, as a film's means always do. They leave out those values in every method where HSE06's hole didn't stay at the defect, and r²SCAN's lies over 0.2 eV above one that spread or went elsewhere. A formation energy has the Fermi level at the same method's conduction edge, counts O from ½O₂ at rest, and has Kumagai and Oba's correction for a charge's images. A level (q/q′) is the Fermi level at which those charges' lowest forms tie. Unless they say otherwise, levels are counted from the same method's conduction edge in the perfect cell, with its atoms at rest, so a positive one is in the band. The valence edge is that cell's highest filled level, and a level under it means that the holes would rather be in the band. Two charges' forms may lie at different places, and what is calculated from both then includes the energy of that move. The edges are from a 2×2×2 mesh through Γ. Electrons that spread over more than a quarter of the atoms are the band's, and give no value. Atoms' charges and spins, lengths and harmonic wavenumbers are r²SCAN's, the last with all but the defect's own atoms held. A free energy adds the ideal gases, those atoms' modes and an O₂'s spin states, less the chosen O's three modes for each O of the film that those atoms include or replace, and no other change in the film's vibrations or edges. To see whether the glass itself had relaxed, each of r²SCAN's forms was undone and relaxed, which can miss a gain. A form one hop away wasn't, and may include one. It's the end of a hop that was recorded, and others may end lower. In, Ga and Zn count as bonded to O, F or N within 2.65, 2.35 and 2.5 Å, and to Cl within 0.35 more. Two anions are bonded within 2.1 Å, or 2.3 with Cl. A metal's count of O leaves out an added O₂. Its bond to O is broken or made if it passes that length by 0.15 Å on both sides. Coordinates are in Å from the middle of the defect's anions, or from the O that has most of a lone hole, as are a form's distances to the chosen site and to other forms. The film's change leaves out any atom that is added or taken out, with its bonds.", "film's_making": "The film is modelled by 8 cubic, periodic and stoichiometric cells of 168 atoms, with no surface and no hydrogen of their own. A learned potential cooled each from a melt, at 10 K/ps from 1,900 to 700 K, at no pressure. r²SCAN relaxed the cells to zero pressure, though a cube keeps a shear stress of about 1 GPa, and aged them: it put a vacancy (neutral, and +2) or a proton at each O, or a hydride beside each metal atom, relaxed, undid that and relaxed again, and kept any form that was over 0.04 eV lower with no O–O or metal–metal bond. A wider search can still find lower ones. A sputtered or ALD film isn't made so, and its structure may differ.", "known_errors": "At 30 sites of ten such defects in three compositions, r²SCAN's search was repeated with up to twice the starts and other random shakes. Of their 55 forms, 51 kept their energy within 0.05 eV. The other four differed by 0.3 to 0.5 eV (20 to 35% of r²SCAN's mean gap), two each way, so a search can miss a lower form. In cells four times as large, relaxed again in r²SCAN at the lower cutoff and with no new search, 55 formation energies moved by 0.13 eV, and 39 levels by 0.12 (root mean squares; both about 9% of that gap). Those of charged added O, of two holes and of two trapped electrons moved by up to 0.5. At the same structures, 16 r²SCAN levels differed in VASP by 0.04 eV, and 47 formation energies by 0.08 (root mean squares; 3 and 6% of that gap). From each method's conduction edge, 27 two-electron levels of added O, and of N, F or Cl in an O's place, lay on average 0.60 eV higher in r²SCAN than in the RPA with G₀W₀'s edge, and 0.42 higher in HSE06 (20 and 14% of G₀W₀'s gap). DD-PBE0's and HISS's differed from the RPA's by 2 and 4% of it (root mean squares).", "lab_check": "No energy or level of this defect in an amorphous film was compared with a measurement, so those and their trends with composition are unchecked. We found no sound measured energy of a peroxide of In, Ga or Zn. In crystals, the enthalpies of making Li₂O₂, SrO₂ and BaO₂ from their metals' oxides and O₂ were compared with measured ones, at 298 K and with r²SCAN's harmonic modes. HSE06's were too high by 0.29 eV for each added O (a root mean square; 49% of their size), which misses our bar of 0.2 eV, DD-PBE0's by 49%, HISS's by 41% and r²SCAN's by 27%. HSE06's changes between metals were off by 17% of the measured changes, within our bar of 50%. HSE06's gap of amorphous InGaZnO₄ is 21% under measured ones, and DD-PBE0's and HISS's are 8 to 9% over.", "cell": {"atoms": "In12 Ga36 Zn24 O96", "side_Å": 12.84, "film's_density_g/cm³": 5.48}, "site": "cell 8, site 142, an O that was chosen at random, apart from its cell's others", "cell's_gap_eV": {"r²SCAN": 1.59, "HSE06": 2.72, "DD-PBE0": 3.86, "HISS": 3.68, "HSE06, relaxed": 2.79}, "calculated_static_permittivity_in_the_correction": 11.3, "charges": [{"charge": "0", "starting_structures": "51", "it_is": "a peroxide ion", "bonds": ["O–O at 1.475 Å"], "its_anions": [{"atom": "O", "Bader_charge_e": -0.74}, {"atom": "O", "its_metals_(and_how_many_O_each_has)": "Ga at 1.93 Å (5 O), In at 2.55 Å (6 O)", "Bader_charge_e": -0.64}], "from_the_chosen_site_Å": 3.49, "film's_change": {"furthest_move": "O by 0.68 Å", "move_over_0.5_Å": "1 O", "bonds_broken": "1 Ga–O and 1 Zn–O", "bonds_made": "2 Zn–O"}, "its_own_atoms'_wavenumbers_cm⁻¹": [883, 599, 476, 305, 270, 222], "to_add_for_a_free_energy_eV": {"against": "0.2 bar of O₂"}}, {"charge": "−1", "starting_structures": "17, of which 5 trapped their charge on other atoms and 8 spread the hole over many atoms", "its_anions": [{"atom": "O", "Bader_charge_e": -0.96, "spin": 0.55}], "atoms_with_at_least_0.1_of_the_hole's_spin": [{"atom": "O", "Bader_charge_e": -0.96, "spin": 0.55, "is_the_defect's_own_atom": true}, {"atom": "O", "Bader_charge_e": -1.15, "spin": 0.31, "from_the_first_Å": 2.24, "is_the_defect's_own_atom": false}], "from_the_chosen_site_Å": 3.78, "film's_change": {"furthest_move": "Zn by 0.94 Å", "move_over_0.5_Å": "1 Zn, 1 O and 1 Ga", "bonds_broken": "1 Zn–O", "bonds_made": "2 Ga–O"}, "of_which_the_images'_correction_in_r²SCAN_eV": 0.12, "the_hole_as_it_relaxed_in_HSE06_directly,_with_that_method's_lengths_and_spins": {"its_anions": [{"atom": "O", "its_metals_(and_how_many_O_each_has)": "Zn at 1.91 Å (4 O), Ga at 1.98 Å (5 O), In at 2.26 Å (6 O)", "spin": 0.62}], "atoms_with_at_least_0.1_of_the_hole's_spin": [{"atom": "O", "its_metals_(and_how_many_O_each_has)": "Zn at 1.91 Å (4 O), Ga at 1.98 Å (5 O), In at 2.26 Å (6 O)", "spin": 0.62, "is_the_defect's_own_atom": true}, {"atom": "O", "spin": 0.28, "from_the_first_Å": 2.26, "is_the_defect's_own_atom": false}], "from_the_chosen_site_Å": 3.6, "from_the_other_charges'_forms_Å": {"0": 5.5, "−2": 0.1}, "film's_change": {"furthest_move": "Zn by 1.16 Å", "move_over_0.5_Å": "1 Zn, 6 O and 1 Ga", "bonds_broken": "1 Ga–O and 4 Zn–O", "bonds_made": "2 Ga–O and 3 Zn–O"}}}, {"charge": "−2", "starting_structures": "39", "it_is": "an oxide ion", "its_anions": [{"atom": "O", "Bader_charge_e": -1.29}], "from_the_chosen_site_Å": 3.59, "film's_change": {"furthest_move": "Zn by 1.20 Å", "move_over_0.5_Å": "2 Zn, 1 Ga, 7 O and 1 In", "bonds_broken": "1 Ga–O and 4 Zn–O", "bonds_made": "3 Ga–O and 3 Zn–O"}, "its_own_atoms'_wavenumbers_cm⁻¹": [686, 468, 270], "of_which_the_images'_correction_in_r²SCAN_eV": 0.41, "to_add_for_a_free_energy_eV": {"against": "0.2 bar of O₂"}}], "between_the_charges'_forms_in_r²SCAN_Å": {"0 and −1": 5.8, "0 and −2": 5.4, "−1 and −2": 0.5}, "levels_from_the_conduction_edge_eV": {"(0/−2)": {"HSE06, relaxed": -1.51}, "(0/−1)": {"HSE06, relaxed": -0.87}, "(−1/−2)": {"HSE06, relaxed": -2.14}}, "those_levels_over_the_valence_edge_eV": {"(0/−2)": {"HSE06, relaxed": 1.28}, "(0/−1)": {"HSE06, relaxed": 1.92}, "(−1/−2)": {"HSE06, relaxed": 0.64}}, "correlation_energy_U,_the_second_electron's_level_less_the_first's_eV": {"HSE06, relaxed": -1.27}, "stablest_of_these_charges_at_the_conduction_edge,_before_any_hop": {"r²SCAN": "−2", "HSE06": "−2", "DD-PBE0": "−2", "HISS": "−2", "HSE06, relaxed": "−2"}, "those_methods_agree_on_it": true, "notes": ["At charge −2, this is the form into which it settled while its hops were searched, 0.45 eV under the first search's lowest in r²SCAN.", "At charge −2, the film doesn't go back once the defect is undone, but in r²SCAN stays 0.08 eV over where it began.", "At charge −1, r²SCAN's search also reached a form that is 0.32 eV lower, but isn't counted, as it spreads its hole over many atoms."], "note_on_the_runs": "A run of rough relaxations has up to four, with the time of all and the steps of the longest.", "run_times": ["rough r²SCAN relaxations of a search, in our DFT code, 50 runs (168 to 169 atoms): 142 to 2,195 s each on 4 vCPUs (AMD EPYC, Intel Xeon).", "relaxations with a learned potential, and not DFT, 2 runs (169 atoms): 6 s each on one shared H100.", "r²SCAN relaxation and single point, in our DFT code, 8 runs (168 to 169 atoms): 198 to 950 s each on 8 vCPUs (AMD EPYC, Intel Xeon).", "single points in HSE06, DD-PBE0, HISS, with the search for lower states, in our DFT code, 6 runs (169 atoms): 43 to 146 s each on one H100.", "HSE06 relaxation and single point, in our DFT code, 8 runs (169 atoms): 21 to 76 s each on one H100.", "r²SCAN force constants by finite differences, in our DFT code, 4 runs (168 to 169 atoms): 179 to 307 s each on 8 vCPUs (AMD EPYC).", "the molecule O₂ in each method, in our DFT code (2 atoms): 68 s on one H200.", "rough r²SCAN relaxations of a search, in our DFT code (168 atoms): 57 s on 8 vCPUs (Intel Xeon).", "single points in HSE06, DD-PBE0, HISS, with the search for lower states, in our DFT code (168 atoms): 42 s on one H200.", "HSE06 relaxation and single point, in our DFT code (168 atoms): 28 s on one H200.", "single points in r²SCAN, HSE06, DD-PBE0, HISS, with the search for lower states, in our DFT code (168 atoms): 141 s on one H200.", "single points in HSE06, with the search for lower states, in our DFT code (168 atoms): 35 s on one H200."]}